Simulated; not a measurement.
{"formula": "Zn4P6N12Se", "space_group": "I-43m", "property": "orbital make-up of the electronic states", "method": {"name": "r²SCAN, with Löwdin's projections of the states", "program": "our DFT code", "known_error": "In our tests on 61 crystals, our DFT code and VASP agreed within 0.05 eV on a centre and 1 point on a share nine times in ten, but another choice of orbitals often changes a share by 10 to 60% of itself, and typically moves a centre by 0.1 eV, or by 0.3 for an early metal's d and 0.7 for a metal's p."}, "notes": ["Our DFT code projects the states on free atoms' orbitals, made orthogonal by Löwdin's method, and our own script averages over energy, so counts and shares are approximate.", "A shell's centre is the mean energy of the middle 80% of its filled states, over all its element's atoms, and its marks are the means around their 10% and 90% points. Its count includes its share of the bonds, so a formally empty shell has one too.", "What a shell has below the lowest energy that is counted, as in the 2s bands of N, O and F, is left out, so its count can be short.", "In our tests against measurement (in arXiv:1505.05245 and arXiv:2007.11150), r²SCAN put the d states of Zn and Cd 1.6 to 3.2 eV too high.", "Energies are from the valence-band top, and states are counted down to −12 eV, or −17 for Zn 3d. A shell may have gaps between its marks, so its centre is a mean and needn't be a level. Weight in a distant band can pull a mark far out, and the centre too.", "The shares of the highest filled and the lowest empty state are means over any states that are degenerate with them. Those within 0.3 eV can differ, since a flatter band nearby can outweigh that state.", "These states are calculated without spin–orbit coupling, which would split Se 4p.", "The remaining notes are on the crystal's structure and ground state.", "The gap in r²SCAN is typically 20 to 30% too narrow, by our tests."], "caution": "Some of these results are doubtful; see the notes after them.", "structure": {"cell": {"a": 8.225}, "sites": [["Zn", "8c", 0.1716, 0.1716, 0.1716], ["P", "12d", 0.25, 0.5, 0], ["N", "24g", 0.141, 0.141, 0.4128], ["Se", "2a", 0, 0, 0]], "relaxed_in": "r²SCAN", "starting_structure": "a calculated one from the Open Quantum Materials Database"}, "values": {"filled_shells": {"Zn 3d": {"electrons_per_atom": 10.0, "centre_eV": -4.98, "lower_mark_eV": -5.8, "upper_mark_eV": -3.3}, "P 3p": {"electrons_per_atom": 1.4, "centre_eV": -6.7, "lower_mark_eV": -9.8, "upper_mark_eV": -2.5}, "N 2p": {"electrons_per_atom": 4.5, "centre_eV": -3.54, "lower_mark_eV": -8.4, "upper_mark_eV": -0.5}, "Se 4p": {"electrons_per_atom": 5.2, "centre_eV": -1.48, "lower_mark_eV": -4.5, "upper_mark_eV": -0.3}}, "shares_within_0.3_eV_of_the_valence_band_top_percent": {"N 2p": 78, "Se 4p": 11, "Zn 3d": 6, "P 3p": 1, "the rest": 4}, "shares_within_0.3_eV_of_the_conduction_band_bottom_percent": {"P 3p": 9, "N 2p": 6, "the rest": 84}, "shares_of_the_highest_filled_state_percent": {"N 2p": 92, "Zn 3d": 5, "the rest": 3}, "shares_of_the_lowest_empty_state_percent": {"N 2p": 3, "the rest": 97}}, "ground_state": {"method": "r²SCAN", "program": "our DFT code", "energy_above_hull_meV_per_atom": 0, "magnetic_order": "none"}, "notes_on_the_results": {"notes": ["The rest of the states lies in shells that aren't named, such as most elements' outer s, or in no orbital, as between the atoms. At the conduction-band bottom it is so large that the named shells are a poor description. Most metals' empty p shells aren't projected on, so their neighbours' counts and shares take in part of that weight."]}, "run_times": {"this_property": ["Our DFT code, r²SCAN single point with density of states (23 atoms, 5×5×5 k-mesh, 10×10×10 k-mesh for the density of states): 15 s on 16 vCPUs (AMD EPYC)."]}}